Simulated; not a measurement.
{"formula": "Cr2O3", "space_group": "R-3c", "property": "the bulk modulus, at the volume where the RPA's energy is least", "method": {"name": "the RPA on the bulk modulus, starting from the crystal as relaxed in r²SCAN+U (U = 1 eV on Cr)", "program": "VASP 6.6.1; our DFT code", "by_quantity": ["bulk modulus: RPA"], "in_general": "Exact exchange plus correlation in the random-phase approximation (RPA), on r²SCAN's orbitals, at five volumes, without vibrations. The ground state's own method gives the curve's shape. Against measurements listed by Goldzak et al. (2022) and Levämäki et al. (2014), it missed on average by 2% for seven simple insulators, 4% for ten nonmagnetic transition metals and 7% for five soft metals. r²SCAN missed by 3, 8 and 6%. VASP gives the exchange and correlation energies, or our DFT code for a soft metal, and in a check the other repeats them. Our own scripts choose the cells, combine and extrapolate the runs, and fit the curve.", "caveats": ["The error is judged from the energies' scatter and their changes with the settings, and from the error of the volume, on which a modulus depends steeply. It leaves out the RPA's own error."]}, "notes": ["VASP calculated the energy by the RPA, with exact exchange, on r²SCAN's orbitals, at 7.95, 8.78, 9.71, 10.73 and 11.86 Å³ per atom. The cell's shape changes as it does under a slight pressure in r²SCAN+U. At each volume, r²SCAN+U relaxed the atoms.", "The error is judged from the energies' scatter and their changes with the settings, and from the error of the volume, on which a modulus depends steeply. It leaves out the RPA's own error. The calculations went as far as 54 k-points."], "values": {"bulk_modulus_by_the_RPA_in_GPa": 235}, "structure": {"cell": {"a": 4.966, "c": 13.635}, "sites": [["Cr", "12c", 0, 0, 0.1525], ["O", "18e", 0.3057, 0, 0.25]], "relaxed_in": "r²SCAN+U (U = 1 eV on Cr)", "starting_structure": "a measured one from the Crystallography Open Database"}, "notes_on_the_results": {"notes": ["Bulk modulus by the RPA: 235 ± 18 GPa, at zero pressure and without vibrations. That is at 9.74 Å³ per atom, where its energy is least.", "From the same cells r²SCAN+U gives 233 GPa, at its own 9.71 Å³ per atom. The two methods' own moduli differ by no more than the error, so this doesn't settle which is the larger.", "At those volumes the RPA's energy lies 343, 83, 0, 60 and 231 meV per atom above the lowest of them, and r²SCAN+U's figures are 328, 76, 0, 65 and 237.", "It was run with spin, in the magnetic order that it was relaxed in. r²SCAN's orbitals give it up to 2.4 μB on an atom at the smallest volume, and 2.7 at the largest.", "r²SCAN+U's curve is scaled and tilted to fit the RPA's energies, which scatter about it by 1.1 meV per atom. The symmetry is kept, so nothing here tests whether the crystal is stable."], "on_the_method": {"uncertainty_of_the_calculation": {"bulk modulus": "17 GPa"}}}, "run_times": {"this_calculation": ["Our DFT code, r²SCAN+U relaxation in a fixed cell, 7 runs (10 atoms, 432 k-points, spin-polarised): from 23 s (1 step) to 49 s (4 steps) on 16 vCPUs, summing to 4.2 min."]}}